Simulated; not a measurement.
{"formula": "CsGeVI6", "space_group": "C2", "property": "band gap", "method": {"name": "HSE06, without phonons or spin–orbit coupling, but for the values that name the coupling", "program": "dft", "known_error": "In our tests on 44 magnetic insulators of 3d metals, HSE06 missed the measured gap, mostly an edge of absorption, by 0.7 eV on average, and was usually too wide."}, "notes": ["The least direct gap is taken within one spin.", "HSE06's band edges were sought on its k-mesh, at points where the ground state's bands lie at or near their edges, and where its own levels pointed to a narrower gap. So a place that symmetry doesn't fix is usually taken from those bands, and is only rough.", "HSE06 can hold up moments and open a false gap in a compound that is really a metal, as many with one d electron or a mixed valence are.", "That is with the moments along c, and is only an estimate, since a magnet's band edges may be other states in the two methods.", "Coordinates of k are in the reciprocal axes of the conventional cell.", "The remaining notes are on the crystal's structure and ground state.", "The crystal's structure is within 0.1 Å of space group P312.", "r²SCAN+U+rVV10 can choose the wrong magnetic order, or give one to a crystal that really has none.", "With a U, an order of the d orbitals can distort a crystal far more than it really does."], "caution": "The crystal's structure or ground state is in some doubt; see the notes after the results.", "values": {"band_gap_eV": 0.61, "gap_type": "indirect", "valence_top_at": "zone-boundary point k = (0, 1, 0)", "conduction_bottom_at": "near k = (0.33, 1, −0.33)", "least_direct_gap_eV": 0.66, "least_direct_gap_at": "zone-boundary point k = (0, 1, 0)", "band_gap_with_spin_orbit_eV": 0.5, "sizes_of_the_largest_moments_within_atomic_spheres_μB": {"V": 2.44}}, "structure": {"cell": {"a": 7.359, "b": 12.787, "c": 8.614, "beta": 90.03}, "sites": [["Cs", "2a", 0, 0, 0], ["Ge", "2b", 0, 0.3344, 0.5], ["V", "2b", 0, 0.6675, 0.5], ["I", "4c", 0.1389, 0.509, 0.6891], ["I", "4c", 0.1654, 0.8163, 0.6881], ["I", "4c", 0.1942, 0.1759, 0.6896]], "relaxed_in": "r²SCAN+U+rVV10 (U = 1 eV on V)", "starting_structure": "a calculated one from the Alexandria database"}, "ground_state": {"method": "r²SCAN+U+rVV10", "program": "dft", "energy_above_hull_meV_per_atom": 95, "band_gap_eV": 0.42, "band_gap_with_spin_orbit_eV": 0.3, "magnetic_order": "ferromagnetic", "kind_of_order_is_decided_in_this_method": false}, "notes_on_the_results": {"notes": ["Both edges belong to the majority spin.", "The gap with spin–orbit coupling is HSE06's, less the 0.11 eV that the coupling takes from the gap in r²SCAN+U+rVV10 on this structure.", "The coupling changes the ground state's gap by at most a third, and on average narrows its direct gaps by under a third of the least one, so the bands are taken not to be inverted by it.", "The remaining notes are on the crystal's structure and ground state.", "The crystal's relaxation began in space group P312 with 9 atoms in the primitive cell, and didn't keep that symmetry.", "The magnetic order is undecided, since the lowest states are too close to rank with confidence."]}, "run_times": {"this_property": ["HSE06 single point with band energies, 2 runs (9 atoms, 3×3×3 k-mesh, bands at 7 k-points, spin-polarised): 80 s to 2.4 min each on 16 vCPUs.", "PBEsol+U single point, 2 runs (9 atoms, 8 k-points, spin-polarised): 12 to 15 s each on 4 vCPUs (Intel Xeon).", "PBEsol+U search for the lowest filling of the orbitals (9 atoms, 8 k-points, spin-polarised, light settings): 18 s on 4 vCPUs (Intel Xeon).", "Together these used 62 vCPU-minutes."]}}